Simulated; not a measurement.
{"formula": "Y4GeSe3", "space_group": "Cmmm", "property": "electric field gradients and quadrupole couplings", "method": {"name": "r²SCAN", "program": "dft", "known_error": "In our tests on 74 crystals, 83 quadrupole couplings of various elements lay typically 10% from the measured ones, and within 25% four times in five, though small ones can be far off."}, "notes": ["The gradients are for atoms at rest. Vzz is the tensor's principal value of largest size. A coupling is the size of eQVzz/h, for the isotope's tabulated quadrupole moment Q (Stone, IAEA, INDC(NDS)-0833, 2021). A site's number counts its element's sites in the structure's order."], "caution": "Some of these results are doubtful; see the notes after them.", "structure": {"cell": {"a": 8.223, "b": 11.611, "c": 4.102}, "sites": [["Y", "4g", 0.2617, 0, 0], ["Y", "4j", 0, 0.2573, 0.5], ["Ge", "2c", 0.5, 0, 0.5], ["Se", "2d", 0, 0, 0.5], ["Se", "4e", 0.25, 0.25, 0]], "relaxed_in": "r²SCAN", "starting_structure": "a calculated one from the Alexandria database"}, "values": {"sites": {"Y1": {"Vzz_1e21_V_per_m2": 3.89, "asymmetry": 0.25}, "Y2": {"Vzz_1e21_V_per_m2": -3.97, "asymmetry": 0.02}, "Ge": {"Vzz_1e21_V_per_m2": -0.58, "asymmetry": 0.93, "Vzz_axis": "along c", "isotope": "73Ge", "quadrupole_coupling_size_MHz": 2.77, "highest_NQR_line_MHz": 0.428}, "Se1": {"Vzz_1e21_V_per_m2": -1.96, "asymmetry": 0.65}, "Se2": {"Vzz_1e21_V_per_m2": -2.12, "asymmetry": 0.4}}}, "ground_state": {"method": "r²SCAN", "program": "dft", "energy_above_hull_meV_per_atom": 7, "magnetic_order": "none"}, "notes_on_the_results": {"notes": ["At Ge, a coarser mesh of k-points changes the gradient by 18%.", "By Löwdin's projections, Ge's p orbital along the axis of Vzz holds 1.14 electrons, and the two across it 1.16 each on average. These counts move charge from anions to cations, so they compare only between sites with like neighbours, and to about 0.03 electron. In our tests an imbalance of under 0.2 electron followed the gradient poorly.", "At Y1, Y2, Se1 and Se2, a coarser mesh of k-points may change the gradient by up to a quarter, or by 0.04 × 10²¹ V/m² where it is small.", "Where the asymmetry is near 1, Vzz's sign and axis say little.", "The remaining notes are on the crystal's structure and ground state.", "The crystal lies 7 meV per atom above another structure of this formula, one from Alexandria in space group I4/mmm."]}, "run_times": {"this_property": ["r²SCAN single point with electric field gradients, 2 runs (8 atoms): 12 s (960 k-points) and 22 s (2,000 k-points) on 16 vCPUs (AMD EPYC).", "r²SCAN single point (8 atoms, 432 k-points): 26 s on 4 vCPUs (AMD EPYC).", "Together these used 11 vCPU-minutes."]}}